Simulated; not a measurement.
{"formula": "HfZrMnCo", "space_group": "F-43m", "property": "Bader charges", "method": {"name": "r²SCAN, with Bader's analysis of the density", "program": "our DFT code", "known_error": "In our tests on over 100 crystals, our DFT code's and VASP's mean charges of an element differed by 0.01 e in the median, and by about 0.3 e at most, in perchlorates, where our DFT code's match a calculation with all the electrons."}, "notes": ["A Bader charge is not an oxidation state: in a salt it's usually smaller, and in an alloy it also counts how the atoms share the space.", "Our own script averages the atoms' charges, and gives any maximum of the density on a bond between two like atoms of a non-metal or metalloid to those atoms.", "Electrons between the atoms, as in an electride, count as an atom's unless the density has a maximum there.", "The values leave out spin–orbit coupling.", "The remaining notes are on the crystal's structure and ground state.", "r²SCAN puts the magnetic metals Cr, Fe and Co too low in energy beside many of their compounds, so one that has been made can seem unstable, most of all where that element is among its competing phases.", "r²SCAN can give a metal moments that are too large, or that the real one lacks, and can choose the wrong order."], "caution": "The crystal's structure or ground state is in some doubt; see the notes after the results.", "structure": {"cell": {"a": 6.33}, "sites": [["Hf", "4a", 0, 0, 0], ["Zr", "4b", 0.5, 0.5, 0.5], ["Mn", "4c", 0.25, 0.25, 0.25], ["Co", "4d", 0.75, 0.75, 0.75]], "relaxed_in": "r²SCAN", "starting_structure": "a calculated one from the Alexandria database"}, "values": {"mean_charges_e": {"Hf": 1.19, "Zr": 1.27, "Mn": -1.16, "Co": -1.29}, "mean_basin_volumes_Å3": {"Hf": 14.5, "Zr": 14.0, "Mn": 17.5, "Co": 17.4}}, "ground_state": {"method": "r²SCAN", "program": "our DFT code", "energy_above_hull_meV_per_atom": 129, "magnetic_order": "antiferromagnetic"}, "notes_on_the_results": {"notes": ["The remaining notes are on the crystal's structure and ground state.", "In its magnetic order, a distortion strains the crystal by up to 0.2%, which is averaged out in the structure that is given."]}, "run_times": {"this_property": ["Our DFT code, r²SCAN single point with Bader charges (8 atoms, 720 k-points, spin-polarised): 6.4 min on 4 vCPUs (Intel Xeon)."]}}